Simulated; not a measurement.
{"formula": "Cs2PtICl3", "space_group": "Amm2", "property": "relaxed structure and formation energy", "method": {"name": "r²SCAN+rVV10", "program": "our DFT code"}, "notes": ["A learned potential took the relaxation's first steps, and DFT finished it. No distortion of lower symmetry was looked for, except any that an order of spins or orbitals brings, so the crystal may be unstable against one.", "The values with spin–orbit coupling rest on a further run, with no atom moved. All the others leave it out. In our tests on six compounds, our DFT code and VASP differed by 0.01 eV per atom on average in the coupling's effect on the formation energy.", "The hull is built from a list of measured and predicted phases of these elements, in the same method. Most of those were relaxed by a learned potential and then loosely by DFT, which in a few left the potential's cell as it was.", "In our tests the cohesive energies of 22 transition metals missed by 0.4 eV per atom on average, and a compound carries its elements' errors in proportion.", "A label such as Cl1 counts that element's sites, in the structure's order.", "The formation energy is relative to bcc Cs, fcc Pt, solid I₂ and Cl₂ molecules.", "Our list of phases has no other structure of this formula, so none was compared.", "In our tests on compounds of Rh, Ir, Pd, Pt or Au with oxygen or a halogen, the gap in r²SCAN+rVV10 was typically 30 to 50% narrower than HSE06's, which may itself be too wide.", "With spin–orbit coupling a gap in r²SCAN+rVV10 is usually too narrow, so it needn't be nearer the real one than the gap without."], "values": {"formation_energy_eV_per_atom": -1.503, "energy_above_hull_meV_per_atom": 56, "cohesive_energy_eV_per_atom": 3.37, "band_gap_eV": 1.91, "gap_is_direct": true, "least_direct_gap_eV": 1.91, "density_g_per_cm3": 4.37, "volume_Å3_per_atom": 37.66, "magnetic_order": "none", "formation_energy_with_spin_orbit_eV_per_atom": -1.491, "band_gap_with_spin_orbit_eV": 1.69, "least_direct_gap_with_spin_orbit_eV": 1.69, "dimensions_of_bonding": 3, "is_polar": true, "nearest_neighbours_Å": {"Pt–Cl": 2.31, "Pt–I": 2.6, "Cs–Cl": 3.47}, "neighbours": {"Cs": "6 Cl (4 at 3.47 and 2 at 3.50 Å) and 2 I at 3.91 Å [distorted CsCl₆I₂ cube]", "Pt": "3 Cl (2 at 2.31 and 1 at 2.36 Å) and 1 I at 2.60 Å [PtCl₃I square]", "I": "1 Pt at 2.60 Å and 4 Cs at 3.91 Å", "Cl1": "1 Pt at 2.36 Å and 4 Cs at 3.50 Å", "Cl2": "1 Pt at 2.31 Å and 4 Cs at 3.47 Å"}, "lowest_mixture_of_other_formulas": [{"formula": "Cs2PtCl6", "space_group": "Fm-3m", "share_of_atoms": 0.429, "formation_energy_eV_per_atom": -1.592, "structure_is_from": "the Materials Project"}, {"formula": "CsCl", "space_group": "Pm-3m", "share_of_atoms": 0.286, "formation_energy_eV_per_atom": -2.341, "structure_is_from": "the Materials Project"}, {"formula": "Cs2PtI6", "space_group": "Fm-3m", "share_of_atoms": 0.214, "formation_energy_eV_per_atom": -0.971, "structure_is_from": "the Materials Project"}, {"formula": "Pt", "share_of_atoms": 0.071}], "energy_above_that_mixture_meV_per_atom": 56}, "structure": {"cell": {"a": 4.803, "b": 11.236, "c": 9.769}, "sites": [["Cs", "4d", 0, 0.2265, 0], ["Pt", "2b", 0.5, 0, 0.258], ["I", "2b", 0.5, 0, 0.5238], ["Cl", "2b", 0.5, 0, 0.0167], ["Cl", "4e", 0.5, 0.2059, 0.255]], "relaxed_in": "r²SCAN+rVV10", "before_relaxation": {"source": "a calculated one, made by putting other elements into a structure from the Materials Project or the Crystallography Open Database and relaxing it with the learned potential PET-OMat", "space_group": "Amm2", "cell": {"a": 4.927, "b": 11.483, "c": 10.449}, "sites": [["Cs", "4d", 0, 0.2286, 0], ["Pt", "2b", 0.5, 0, 0.2521], ["I", "2b", 0.5, 0, 0.5019], ["Cl", "2b", 0.5, 0, 0.0263], ["Cl", "4e", 0.5, 0.2026, 0.2508]]}}, "notes_on_the_results": {"notes": ["No moments survive from a start with parallel spins.", "The band gap is direct, at the zone-boundary point k = (0, 1, 0). Here k is in the reciprocal axes of the conventional cell."], "on_the_method": {"known_error": "On compounds with a large volume per atom in our tests, it missed measured formation enthalpies by 0.06 eV per atom and volumes by 1.7% on average. Its competing phases and elements may have used any of our builds. Put on one zero, their energies agreed within 0.13 meV per atom in nine of ten, but about one magnetic run in fifty ended in another state."}}, "run_times": {"relaxation_and_ground_state": ["Our DFT code, r²SCAN+rVV10 single point, 2 runs (7 atoms): 10 s (24 k-points) and 16 s (32 k-points, spin-polarised) on 4 vCPUs (Intel Xeon).", "Our DFT code, r²SCAN+rVV10 relaxation (7 atoms, 32 k-points, 7 steps): 22 s on 4 vCPUs (Intel Xeon).", "Our DFT code, r²SCAN+rVV10 relaxation (7 atoms, 144 k-points, 2 steps): 16 s on 16 vCPUs (Intel Xeon).", "Our DFT code, r²SCAN+rVV10 single point with band energies, 2 runs (7 atoms, 32 k-points): 10 s (bands at 4 k-points) and 44 s (bands at 59 k-points) on 4 vCPUs (Intel Xeon).", "Our DFT code, r²SCAN+rVV10+SOC single point with band energies, 2 runs (7 atoms, 24 k-points): 7 s (bands at 10 k-points) and 7 s (with a search for the band edges over many further k-points) on 16 vCPUs.", "Together these used 15 vCPU-minutes."]}}